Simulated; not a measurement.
{"molecule": "HfCl3(NC4H8)", "what": "The cross section and rate for the ionisation of trichloro(pyrrolidino)hafnium by electrons, with its polarisability, in the gas", "formula": "C4H8Cl3HfN", "ligands": {"NC4H8": "pyrrolidino"}, "about": "Each species is calculated as one molecule in vacuum, in its lowest form found. Molecules are chosen to fill series, and some have never been made.", "series": ["The ions of MCl3(NC4H8), in the gas", "The ions of HfCl3X, in the gas"], "method": {"structure": "The lowest form found of the neutral, a singlet, from starts that the learned potential OrbMol-v2 proposed. It was relaxed in ωB97X-D3(BJ), in PySCF.", "cross_section": "The binary-encounter-Bethe (BEB) model of Kim and Rudd (Phys. Rev. A 50, 3954), a formula with no fitted constant, on the binding and kinetic energies of Hartree–Fock orbitals from PySCF 2.15.1. Those are in def2-TZVP. The level with the largest share (99%) of the orbital that ωB97X-D3(BJ)'s ion lacks is moved to ωB97M-V's vertical ionisation energy, as is any that lies above that, and the others keep Hartree–Fock's energies, which are often too deep. The rates depend strongly on those levels, so they're rougher than the peak. It's the total over all the ions that a collision gives, but leaves out excitation followed by autoionisation. Orbitals of like energies are listed together. Atoms beyond Ne have that basis uncontracted, and SBKJC core potentials, after Huo and Kim (Chem. Phys. Lett. 319, 576). Ionisation from those cores is left out.", "on_G₀W₀'s_levels": "The same sum, on ωB97X-D3(BJ)'s orbitals in that basis, with their binding energies from PySCF's G₀W₀ (density-fitted, by analytic continuation), and with no level moved. Each estimates a band of the photoelectron spectrum, without spin–orbit coupling, though beyond about 20 eV a real band often breaks up into satellites. Levels that DFT puts deeper than 40 eV only keep DFT's energies, and are marked so. A level's make-up is Löwdin's, in the free atoms' orbitals.", "dipole_and_polarisability": "ωB97M-V without its VV10 term, in PySCF, with all electrons in x2c-TZVPPall and diffuse functions. The polarisability is the electronic part alone, from the dipole in small static fields."}, "checks_against_measurements": ["On 1 measured peak cross section of a transition metal's compound, BEB on Hartree–Fock's levels is off by 0.30 Å² (2.0%), but that is too few to judge. BEB on G₀W₀'s levels is off by 9.7%.", "The rates, and the cross sections away from the peak, aren't checked.", "On 23 measured first photoelectron bands of transition metals' compounds (mostly closed shells), G₀W₀ is off by a mean of 0.25 eV (2.6%) and at most 0.7 eV, which passes the limit of 5% that was set beforehand. Their deeper levels aren't checked.", "On 16 measured polarisabilities (of hydrides, halides, three metallocenes and OsO4), ωB97M-V is off by a mean of 0.31 Å³ (3.6%), which passes the limit of 6% that was set beforehand, as do its trends. It had no case like this one, so this counts as unchecked."], "vertical_ionisation_energy_eV": {"ωB97M-V": 8.98, "PBE0-D3(BJ)": 8.81, "r²SCAN-D4": 8.69, "B2GP-PLYP-D3(BJ)": 9.03}, "Hartree–Fock_orbitals_[binding_eV,kinetic_eV,electrons]": [[10.3, 39.8, 2, "moved to the ionisation energy"], [12.4, 23.4, 2], [12.8, 23.4, 2], [12.8, 27.5, 4], [13.0, 29.5, 2], [13.3, 22.7, 4], [13.5, 29.8, 2], [13.8, 34.8, 4], [13.9, 26.3, 4], [14.6, 24.1, 2], [14.9, 36.4, 2], [15.8, 29.2, 2], [16.7, 29.2, 2], [18.1, 27.8, 2], [18.8, 26.8, 2], [22.0, 37.2, 4], [27.2, 37.6, 2], [28.0, 41.1, 2], [29.2, 15.7, 6], [33.4, 43.8, 2], [46.6, 42.9, 6], [83.2, 33.1, 2], [306.3, 436.0, 8], [423.4, 601.9, 2]], "BEB_cross_section_Å²": {"10 eV": 0.151, "12 eV": 0.456, "15 eV": 2.47, "20 eV": 7.99, "30 eV": 15.8, "50 eV": 22.3, "70 eV": 23.8, "100 eV": 23.2, "200 eV": 18.4, "500 eV": 10.8, "1000 eV": 6.53}, "its_peak": {"eV": 75, "Å²": 23.9}, "BEB_rate_coefficient_for_Maxwellian_electrons_m³_per_s": {"kT = 2 eV": {"value": 4.1e-16, "with_the_methods'_highest_and_lowest_ionisation_energies": [4e-16, 4.5e-16]}, "kT = 3 eV": {"value": 3.8e-15, "with_the_methods'_highest_and_lowest_ionisation_energies": [3.7e-15, 3.9e-15]}, "kT = 5 eV": {"value": 2.8e-14, "with_the_methods'_highest_and_lowest_ionisation_energies": [2.7e-14, 2.8e-14]}, "kT = 10 eV": {"value": 1.6e-13, "with_the_methods'_highest_and_lowest_ionisation_energies": [1.6e-13, 1.6e-13]}}, "on_G₀W₀'s_levels": {"G₀W₀_levels_[binding_eV,kinetic_eV,electrons,make-up]": [[9.3, 40.8, 2, "59% N 2p"], [11.6, 23.7, 2, "99% Cl 3p"], [11.7, 27.6, 2, "77% Cl 3p"], [11.9, 24.5, 2, "84% Cl 3p"], [12.1, 29.2, 4, "40% Cl 3p, 30% C 2p"], [12.4, 23.4, 4, "80% Cl 3p"], [12.5, 30.5, 2, "47% Cl 3p, 21% C 2p"], [12.8, 35.1, 4, "65% C 2p"], [12.9, 26.5, 4, "76% Cl 3p"], [13.5, 24.4, 2, "78% Cl 3p"], [13.9, 36.5, 2, "47% C 2p, 24% H 1s"], [14.6, 29.9, 2, "54% C 2p, 25% H 1s"], [15.5, 30.5, 2, "55% C 2p, 26% H 1s"], [16.6, 28.9, 2, "56% C 2p"], [17.2, 26.7, 2, "56% C 2p, 23% H 1s"], [19.7, 37.3, 2, "30% C 2s, 29% C 2p"], [19.7, 38.9, 2, "32% C 2p, 26% H 1s"], [24.0, 40.4, 4, "48% C 2s"], [24.4, 15.7, 6, "89% Cl 3s"], [28.4, 44.2, 2, "34% C 2s, 32% N 2s"], [42.2, 42.9, 6, "97% Hf 5p", "DFT's"], [74.4, 33.6, 2, "98% Hf 5s", "DFT's"], [280.4, 435.5, 8, "99% C 1s", "DFT's"], [392.4, 601.4, 2, "100% N 1s", "DFT's"]], "BEB_cross_section_Å²": {"10 eV": 0.0904, "12 eV": 0.445, "15 eV": 3.78, "20 eV": 10.2, "30 eV": 19.0, "50 eV": 25.9, "70 eV": 27.2, "100 eV": 26.2, "200 eV": 20.5, "500 eV": 11.9, "1000 eV": 7.18}, "its_peak": {"eV": 72, "Å²": 27.2}, "BEB_rate_coefficient_for_Maxwellian_electrons_m³_per_s": {"kT = 2 eV": 5.3e-16, "kT = 3 eV": 5e-15, "kT = 5 eV": 3.5e-14, "kT = 10 eV": 1.9e-13}, "agreement": "Its first level, at 9.32 eV, is 4% above ωB97M-V's vertical ionisation energy. Its peak is 14% above that on Hartree–Fock's levels, and its rate at kT = 3 eV is 32% above theirs."}, "in_ωB97M-V": {"dipole_moment_D": 3.58, "mean_polarisability_Å³": 20.1}, "atoms_in_ωB97X-D3(BJ)_Å": "Hf 0.000 0.000 0.000; Cl 1.937 0.946 0.901; Cl -1.503 1.627 -0.786; Cl 0.421 -1.564 -1.700; C -2.247 -0.780 3.424; C -3.158 -1.039 2.198; C -2.200 -1.562 1.115; N -0.911 -0.952 1.465; C -0.813 -1.052 2.918; H -2.345 0.260 3.768; H -2.497 -1.429 4.277; H -3.624 -0.102 1.860; H -3.966 -1.755 2.408; H -2.515 -1.289 0.092; H -2.115 -2.663 1.148; H -0.491 -2.072 3.196; H -0.066 -0.346 3.309", "run_times": ["ωB97X-D3(BJ) relaxations of a neutral species, with its vibrations, and its single points in four functionals and with spin–orbit coupling, and its ions at that structure, its Hartree–Fock orbitals and its dipole in small fields, in PySCF (17 atoms): 706 s on 16 vCPUs (Intel Xeon).", "ωB97X-D3(BJ) single points of a neutral and its cation, with the neutral's Hartree–Fock orbitals and G0W0 levels, in PySCF (17 atoms): 503 s on 16 vCPUs (AMD EPYC)."]}